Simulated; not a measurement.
{"property": "capture of carriers at a defect's level", "host": "monoclinic HfO₂", "formula": "HfO2", "space_group": "P2_1/c", "defect": "Fe on a site of Hf", "symbol": "Fe_Hf", "level": "(-1/-2)", "series": ["Capture at the levels of Fe_Hf in monoclinic HfO₂", "Capture at the (-1/-2) level of Fe_Hf in monoclinic HfO₂, alone and with a neighbouring defect", "Capture at the (-1/-2) level of defects on a site of Hf in monoclinic HfO₂", "Capture at the (-1/-2) level of Fe on a cation's site, in several hosts"], "method": "Every value is calculated by DFT, and not measured, in our plane-wave PAW DFT code. Each is under its method's name: the screened hybrid HSE06; DD-r²SCAN, which is r²SCAN with a share of 1/ε∞ = 0.22 of unscreened exact exchange; the middle-range hybrid HISS; or plain r²SCAN, whose gap is too narrow. The cell has 144 sites, on r²SCAN's lattice, with one mean-value k-point and smooth cutoffs centred on 510 eV (HSE06 and HISS) and 540 eV (DD-r²SCAN and r²SCAN). Each charge's start came from a search of many sites, shapes and spins in r²SCAN and HSE06. HSE06 relaxed those starts. To find two states that a downhill path joins, one charge's structure is then given the other charge and relaxed. Each method relaxed both states at those spins, and followed each along the line through the minima, with closed shells kept unpolarised. Lower electronic states were searched for at both minima's structures, and not at the other points. The points take a looser SCF tolerance than the default, which moved a test's energy by under 0.2 meV. Where the carrier leaves its orbital on the defect, the difference of the two curves is extended as a straight line. Levels have Kumagai and Oba's correction (Phys. Rev. B 89, 195205), and count from that method's own band edges. The ions beyond the cell are added, as a second vibration that a point charge displaces, to the relaxation energies, Huang–Rhys factors, light, barriers and cross-sections. Cross-sections follow Alkauskas, Yan and Van de Walle (Phys. Rev. B 90, 075202), on each method's anharmonic curves. All take HSE06's electron–phonon coupling with the bands within 26 meV of the edge, uncorrected for the cell's charge, and a point charge's Sommerfeld factor at HSE06's harmonic mean mass. That analysis is by our own code. There is no spin–orbit coupling, dispersion term, vibrational entropy or narrowing of the gap by vibrations.", "lab_check": {"result": "This kind missed most of the marks that were set before it was compared with measurements. Only its levels passed. The figures are HSE06's, mostly for Si, Ge and GaN, and no gate oxide or silicon nitride was checked.", "levels": "Passed in HSE06 and DD-r²SCAN, and missed in the other two. 55 of 57 were found, and missed by 0.13 eV on average (10% of the gap), and by up to 0.67. DD-r²SCAN's missed by 0.13, HISS's by 0.18 and r²SCAN's by 0.28. Differences within a host missed by 0.14 eV, which is 90% of their mean size, though those over 0.2 eV had the right sign in 93% of pairs. The only three in oxides (Ga₂O₃ and ZnO) were all about 0.4 eV too shallow (34 to 71% of their depth). HSE06's gaps of GaN and AlN are 8% too narrow, and the other hybrids' 5 to 16% too wide. Oxides' gaps may be further off.", "relaxation_energies": "Missed. 20 were too large by 0.17 eV on average (53% of the measured mean), as an offset and not a factor, and the other hybrids' were larger still. In GaN about 0.07 eV of that comes from how the measured ones are defined. Changes within a host were good to 28%, and those over 0.1 eV had the right sign in 96% of pairs. Ten phonon energies were 37% too low, largely as they leave out the ions beyond the cell.", "light": "Missed. All 16 energies were too low, by 0.45 eV on average (17%; DD-r²SCAN's missed by 12% and HISS's by 11%) and by up to 1.3 in ZnO, though changes over 0.2 eV within a host all had the right sign. Ten widths in GaN were within 11% on average, but their order was unreliable.", "cross_sections": "Missed badly. 30 of 44 got a value. The 16 that release under three times their relaxation energy were off by a median factor of 10, and by up to 10⁵. The other 14 were off by a median factor of about 6,000, and by up to 10¹⁰ or more, nearly all too low, as were all 7 at attractive centres.", "barriers": "Missed. The cross-sections' own had a value for only 11, which missed by 0.02 eV on average, or as much as their size. Of the 16 classical barriers on the curves, 8 were under 0.1 eV, and the rest were 0.12 to 2.3 eV. So a high barrier or a small cross-section here doesn't show that the real capture is slow."}, "known_error": "A random sample, of 69 levels of 25 defects, was repeated in HSE06 in a cell about twice as large, at one k-point. In gaps over 2 eV the levels moved by 0.3% of the gap on average, the relaxation energies by 1.5% of their mean and the barriers by 5% of theirs. In narrower gaps those were 1.3%, 7% and 27%, the last mostly in a few cases. Cross-sections typically moved under twofold, but at worst by over 10⁵ (in Ge). By the later, fuller set of those repeats, about one in nine distances between the minima, and one in seven Huang–Rhys factors, moved by 10% or more. Searching 26 crossings in all coordinates changed their barriers by about 20% of their mean, and lowered 5 by over 0.1 eV. In a small cell, VASP's HSE06 repeated 172 sums of the two relaxation energies to 0.3% of their mean in the wider gaps, and to 0.5% in the narrower. In one more it ended in another electronic state, and was 55% higher. A barrier that rests on an extended curve is rough. Searching 47 defects again, with three times the random moves, found a state that was over 0.1 eV lower at 5 of their 154 stable charges (3%), all in oxides.", "definitions": "Q is the mass-weighted distance along the straight line from the higher charge's minimum (x = 0) to the lower's (x = 1). A charge's relaxation energy is its energy at the other's structure above its own minimum. Its phonon energy is from the cell's curvature along Q about that minimum, and its Huang–Rhys factor counts the phonons in its relaxation. A barrier on the curves is the least classical energy at which the two states meet, with the carrier at its band's edge. Tunnelling or a crossing off the line can make a real activation energy far lower, and a repulsive centre's field adds to it. Marcus's is (released − λ)²/4λ, for the mean relaxation energy λ, where the two are within twofold. A capture is inverted if it releases more than the final charge's relaxation energy. Light's energies are vertical ones, between the level and that band's edge. They're given where they lie in the gap and both charges keep the carrier on the defect, and don't show that it glows. A width is at half height, for a Gaussian. It takes one vibration along the line for all those in the cell, and so is narrower than they would give wherever soft and stiff ones both take part. A cross-section is for direct capture by many phonons alone, into one final structure, and is the coefficient over √(3kT/m), with the density-of-states mass. It leaves out capture through excited or hydrogen-like states, other vibrations, Auger capture and light, so a real one can be far larger. The carrier is taken to be in its band, though many oxides trap holes by themselves. A host's atom between the sites, with an empty site beside it, has sometimes just swung aside by about 1 Å, with its bonds whole. A small v is a vacancy.", "notes_with_values_in_HSE06_unless_they_name_another_method": ["In this host HSE06 traps a hole with no defect, about 0.11 eV from its band's edge. So a defect binds one only by as much as its level is deeper than that."], "band_gap_eV": {"HSE06": 5.72, "DD-r²SCAN": 6.58, "HISS": 6.58, "r²SCAN": 4.59}, "level_above_valence_band_eV": {"HSE06": 3.56, "DD-r²SCAN": 4.12, "HISS": 3.84, "r²SCAN": 3.12}, "distance_between_the_minima_u½Å": {"HSE06": 1.55, "DD-r²SCAN": 1.6, "HISS": 1.63, "r²SCAN": 1.46}, "longest_move_of_an_atom_Å": {"HSE06": 0.15, "DD-r²SCAN": 0.15, "HISS": 0.15, "r²SCAN": 0.14}, "part_of_each_relaxation_energy_from_ions_beyond_the_cell_eV": 0.28, "states": [{"charge": -1, "net_spin_μB": 5, "structure_in_HSE06": "One Fe lies on a 7-fold site of Hf, with 7 O at 1.95 to 2.48 Å.", "relaxation_energy_eV": {"HSE06": 0.94, "DD-r²SCAN": 0.98, "HISS": 1.04, "r²SCAN": 0.83}, "phonon_energy_meV": {"HSE06": 49, "DD-r²SCAN": 49, "HISS": 51, "r²SCAN": 47}, "Huang_Rhys_factor": {"HSE06": 17.0, "DD-r²SCAN": 18.0, "HISS": 18.0, "r²SCAN": 15.0}}, {"charge": -2, "net_spin_μB": 4, "relaxation_energy_eV": {"HSE06": 0.94, "DD-r²SCAN": 0.99, "HISS": 1.04, "r²SCAN": 0.82}, "phonon_energy_meV": {"HSE06": 47, "DD-r²SCAN": 47, "HISS": 48, "r²SCAN": 45}, "Huang_Rhys_factor": {"HSE06": 17.0, "DD-r²SCAN": 18.0, "HISS": 19.0, "r²SCAN": 15.0}}], "electron_capture": {"reaction": "Fe_Hf(-1) + e⁻ → Fe_Hf(-2)", "centre": "repulsive", "energy_released_eV": {"HSE06": 2.16, "DD-r²SCAN": 2.46, "HISS": 2.74, "r²SCAN": 1.47}, "barrier_rests_on_an_extended_curve_in": "HSE06, DD-r²SCAN and HISS", "Marcus's_barrier_eV": {"HSE06": 0.39, "DD-r²SCAN": 0.55, "HISS": 0.69, "r²SCAN": 0.13}, "emitted_light_eV": {"HSE06": 1.22, "DD-r²SCAN": 1.48, "HISS": 1.69, "r²SCAN": 0.65}, "its_width_at_0_K_eV": {"HSE06": 0.55, "DD-r²SCAN": 0.56, "HISS": 0.58, "r²SCAN": 0.51}, "absorbed_light_that_frees_the_carrier_eV": {"HSE06": 3.1, "DD-r²SCAN": 3.45, "HISS": 3.78, "r²SCAN": 2.29}, "doubts_on_the_cross_section": "With the coupling at Fe_Hf(-1) instead, HSE06 gives 8.5e-22 cm².", "direct_multiphonon_cross_section_at_300_K_cm²": {"HSE06": 7.9e-24, "DD-r²SCAN": "under 1e-24", "HISS": "under 1e-24", "r²SCAN": 1.3e-21}, "in_HSE06": {"coupling_eV_per_u½Å": 0.0006, "coupling_taken_at": "Fe_Hf(-2)", "Sommerfeld_factor_at_300_K": 0.009, "coefficient_at_300_K_cm³_per_s": 7.4e-17, "cross_section_cm²": {"150 K": "under 1e-24", "450 K": 4.8e-23}, "its_activation_energy_near_300_K_eV": 0.11}}, "hole_capture": {"reaction": "Fe_Hf(-2) + h⁺ → Fe_Hf(-1)", "centre": "attractive", "energy_released_eV": {"HSE06": 3.56, "DD-r²SCAN": 4.12, "HISS": 3.84, "r²SCAN": 3.12}, "barrier_on_the_curves_eV": {"DD-r²SCAN": "over 2.5"}, "Marcus's_barrier_eV": {"HSE06": 1.82, "DD-r²SCAN": 2.49, "HISS": 1.87, "r²SCAN": 1.61}, "emitted_light_eV": {"HSE06": 2.62, "DD-r²SCAN": 3.13, "HISS": 2.8, "r²SCAN": 2.29}, "its_width_at_0_K_eV": {"HSE06": 0.55, "DD-r²SCAN": 0.55, "HISS": 0.57, "r²SCAN": 0.51}, "absorbed_light_that_frees_the_carrier_eV": {"HSE06": 4.5, "DD-r²SCAN": 5.1, "HISS": 4.88, "r²SCAN": 3.94}, "doubts_on_the_cross_section": "In HSE06 the capture releases over three times its relaxation energy, where one vibration gives far too little, and other routes usually take over. The coupling is that of one of several orbitals of nearly the same energy, so the carrier's own may differ. An attractive centre often captures much faster through its hydrogen-like states.", "direct_multiphonon_cross_section_at_300_K_cm²": {"HSE06": "under 1e-24", "DD-r²SCAN": "under 1e-24", "HISS": "under 1e-24", "r²SCAN": "under 1e-24"}, "in_HSE06": {"coupling_eV_per_u½Å": 0.015, "coupling_taken_at": "Fe_Hf(-1)", "Sommerfeld_factor_at_300_K": 30.0}}, "agreement_between_methods": {"the_level_lies": {"in the gap's upper half": "HSE06, DD-r²SCAN, HISS and r²SCAN"}, "the_lower_barrier_on_the_curves_is": {"the electron's": "HSE06, DD-r²SCAN, HISS and r²SCAN"}, "the_electron's_capture_is": {"inverted": "HSE06, DD-r²SCAN, HISS and r²SCAN"}, "the_hole's_capture_is": {"inverted": "HSE06, DD-r²SCAN, HISS and r²SCAN"}, "range_of_λ_among_the_hybrids_as_percent_of_its_mean": 10}, "atoms_in_HSE06": {"orbital_that_takes_the_carrier": "By Löwdin's projections at x = 0.5 and one k-point, which can make like atoms differ, it has 91% on Fe1 (mostly d), and 0% on the half of the atoms that is furthest from the defect.", "bonds_and_near_distances_that_change_most_Å_from_-1_to_-2": ["O1–Fe1 1.950 → 2.077", "O2–Fe1 1.966 → 2.087", "O5–Fe1 2.196 → 2.306", "O3–Fe1 2.053 → 2.144", "O4–Hf2 2.247 → 2.173", "O2–Hf1 2.052 → 1.983"], "columns": "atom | place at x = 0, in Å from the defect's middle | move to x = 1, in Å | moments at x = 0 and 1, in μB | Bader charges likewise", "nearest_atoms": ["Fe1 | 0.00 0.00 0.00 | -0.07 0.01 -0.01 | 4.24 3.67 | 1.97 1.50", "O1 | 1.61 1.07 0.23 | 0.07 0.03 0.01 | 0.14 0.04 | -1.32 -1.33", "O2 | 1.03 -1.48 -0.78 | 0.04 -0.07 -0.03 | 0.14 0.04 | -1.33 -1.34", "O3 | 0.65 -0.66 1.83 | -0.02 0.00 0.07 | 0.12 0.05 | -1.32 -1.35", "O4 | -0.75 1.41 -1.46 | -0.03 0.07 -0.07 | 0.07 0.03 | -1.39 -1.39", "O5 | -1.66 -1.11 0.91 | -0.11 -0.06 0.08 | 0.07 0.03 | -1.39 -1.40", "O6 | -1.20 1.57 1.16 | -0.05 0.04 0.02 | 0.05 0.03 | -1.38 -1.39", "O7 | -1.31 -1.13 -1.77 | -0.01 0.00 0.00 | 0.04 0.03 | -1.38 -1.39", "Hf1 | 2.74 -2.58 -0.50 | -0.01 0.00 -0.01 | 0.01 0.01 | 2.77 2.75", "Hf2 | 0.32 2.98 -2.66 | -0.01 0.00 0.00 | 0.00 0.00 | 2.77 2.77"]}, "curves_in_HSE06": {"columns": "x | Q in u½Å | the cell's energy in eV above its own minimum, of Fe_Hf(-1) | of Fe_Hf(-2). Brackets mark a point that the curve leaves out, as one charge's electrons are changing their state there or before it, and a dash one that wasn't obtained.", "points": ["-1.80 | -2.79 | 2.617 | –", "-1.35 | -2.09 | 1.415 | –", "-0.90 | -1.40 | 0.613 | –", "-0.45 | -0.70 | 0.148 | (1.392)", "0.00 | 0.00 | 0.000 | 0.659", "0.25 | 0.39 | 0.043 | 0.368", "0.50 | 0.77 | 0.170 | 0.162", "0.75 | 1.16 | 0.376 | 0.040", "1.00 | 1.55 | 0.658 | 0.000", "1.47 | 2.27 | 1.377 | 0.136", "1.98 | 3.07 | 2.444 | 0.594", "2.52 | 3.90 | 3.831 | 1.395", "3.08 | 4.78 | 5.598 | 2.595"]}, "host_crystal": {"primitive_cell_Å": ["5.1136 0.0000 -0.0068", "0.0000 5.1816 0.0000", "-0.8647 0.0000 5.2237"], "supercell_matrix": [[-1, 2, -1], [1, 2, 1], [2, -1, -1]], "nearest_image_Å": 12.4, "means_over_directions_in_r²SCAN": {"optical_permittivity": 4.55, "static_permittivity": 17.6, "mean_longitudinal_optical_phonon_meV": 83}, "masses_of_one_band_and_valley_in_HSE06": {"electron": {"density_of_states": 1.6, "harmonic_mean": 1.3}, "hole": {"density_of_states": 3.1, "harmonic_mean": 2.7}}}, "run_times": ["HSE06 relaxation and search for lower electronic states in our DFT code, 3 runs (144 atoms): 44 to 71 s each on one H200.", "HSE06 in our DFT code: both charges' relaxations, the points of both curves, and the searches for lower electronic states (144 atoms): 413 s on one H200.", "HSE06 relaxation of the perfect supercell, and band edges in the primitive cell, in our DFT code (144 atoms): 19 s on one H200.", "HSE06 electron–phonon couplings with the band edges in our DFT code (144 atoms): 234 s on one H200.", "DD-r²SCAN in our DFT code: both charges' relaxations, the points of both curves, and the searches for lower electronic states (144 atoms): 480 s on one H100.", "DD-r²SCAN relaxation of the perfect supercell, and band edges in the primitive cell, in our DFT code (144 atoms): 17 s on one H200.", "HISS in our DFT code: both charges' relaxations, the points of both curves, and the searches for lower electronic states (144 atoms): 540 s on one H200.", "HISS relaxation of the perfect supercell, and band edges in the primitive cell, in our DFT code (144 atoms): 49 s on one H200.", "r²SCAN in our DFT code: both charges' relaxations, the points of both curves, and the searches for lower electronic states (144 atoms): 1,691 s on 32 vCPUs (AMD EPYC).", "r²SCAN relaxation of the perfect supercell, and band edges in the primitive cell, in our DFT code (144 atoms): 20 s on 32 vCPUs (AMD EPYC)."]}